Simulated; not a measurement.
{"formula": "As2Se3", "space_group": "P2_1/c", "property": "a dopant's or impurity's charge states, levels and formation energy", "of": {"defect": "Te on Se's site", "site": ["Se", "4e", 0.4401, 0.702, 0.3782]}, "series": ["Guests on Se's site in As2Se3 (P2_1/c)", "Te on Se's site in different crystals"], "results": {"r²SCAN+rVV10": {"method": {"name": "r²SCAN+rVV10 supercell at one k-point, searched from several starting structures in PBEsol, corrected for its size, and set against HSE06's band edges, with the energies of the states that are stable or nearly so from a larger supercell of 120 atoms at four k-points", "program": "VASP 6.6.1 for the supercells and the alignment of the band edges, and our DFT code for the host's permittivities, gap in HSE06 and competing phases, with our own scripts for the search, the relaxations and the size correction", "known_error": "As it's run here, against 16 measured levels of s and p elements on a site (12 in Si or Ge), this method was 0.09 eV off on average, or 7% of the gap (34% at worst), where guessing mid-gap is 31% off. That passed our mark. It gave no value for 2 more. The tests of the method as it's run here weren't blind: the calculation, and our rules for which values count, were refined after results on those cases had been seen, though nothing was fitted to them. Formation energies were checked only for 8 interstitial 3d metals in Si, and were 0.43 eV (16%) from measured ones on average, and mostly too low.", "formation_energies": "They are VASP's, all shifted by under 0.01 eV, which is our DFT code's difference from it on single points at a charge of 0, each with its own elements. That is because VASP's PAW files here are lighter."}, "values": {"host_band_gap_in_HSE06_eV": 2.0, "stable_charges": [0], "transition_levels": [], "formation_energy_with_fermi_level_at_valence_band_top_eV": {"+2": 0.1, "+1": 0.14, "0": 0.03, "-1": 2.17, "-2": 4.39}, "formation_energy_with_fermi_level_in_mid_gap_eV": 0.03, "growth_for_these_energies": {"favours_the_defect": "most", "chemical_potentials_from_elements_at_0_K_eV": {"Te": -0.01, "Se": -0.23}, "in_equilibrium_with": ["solid As₂Te₃ from the Materials Project"]}, "further_charges_may_be_stable": true}, "bader_charges": {"method": "Bader's partition of r²SCAN+rVV10's density in our DFT code, on VASP's structures and spins, in units of e. They are usually much smaller than formal charges.", "by_the_cell's_charge": {"0": {"guest": 0.0, "atom_that_it_replaces": -0.36, "nearest_neighbours": [{"element": "As", "count": 2, "mean_charge": 0.4, "in_the_perfect_crystal": 0.54}]}}}, "second_code": {"method": "Our DFT code repeated the stable states in r²SCAN+rVV10 as single points on VASP's structures and spins, with its own PAW files and its own energies of the elements. It then searched each for a lower electronic state, with the spin free and the atoms held. The structures, the band edges, any change in a larger supercell and any hydrogen-like estimate are taken from the first calculation, so those aren't checked.", "formation_energy_from_the_elements_in_mid_gap": {"VASP_eV": 0.25, "dft_eV": 0.25, "difference_as_percent": -0.4}, "search_by_charge": {"0": "It found no state more than 0.05 eV lower."}}}, "HSE06": {"method": {"name": "HSE06 supercell at one k-point, with the atoms relaxed from where r²SCAN+rVV10 left them after a search in PBEsol, and corrected for its size, with r²SCAN+rVV10's changes of energy in a larger supercell of 120 atoms at four k-points", "program": "Our DFT code, after the semilocal runs in VASP 6.6.1, with our own scripts for the search, the relaxations and the size correction", "known_error": "As it's run here, against 18 measured levels of s and p elements on a site (13 in Si or Ge), this method was 0.08 eV off on average, or 9% of the gap (36% at worst), and mostly too high, where guessing mid-gap is 32% off. That passed our mark. The tests of the method as it's run here weren't blind: the calculation, and our rules for which values count, were refined after results on those cases had been seen, though nothing was fitted to them."}, "values": {"host_band_gap_eV": 2.04, "stable_charges": [0], "transition_levels": [], "further_charges_may_be_stable": true}}, "DD-RSH-CAM": {"method": {"name": "DD-RSH-CAM supercell at one k-point, with the atoms relaxed from where r²SCAN+rVV10 left them after a search in PBEsol, and corrected for its size, with r²SCAN+rVV10's changes of energy in a larger supercell of 120 atoms at four k-points", "program": "Our DFT code, after the semilocal runs in VASP 6.6.1, with our own scripts for the search, the relaxations and the size correction", "known_error": "As it's run here, against 16 measured levels of s and p elements on a site (13 in Si or Ge), this method was 0.10 eV off on average, or 10% of the gap (42% at worst), and mostly too high, where guessing mid-gap is 31% off. That passed our mark. It gave no value for 2 more. The tests of the method as it's run here weren't blind: the calculation, and our rules for which values count, were refined after results on those cases had been seen, though nothing was fitted to them."}, "values": {"host_band_gap_eV": 2.16, "stable_charges": null, "transition_levels": null}}}, "agreement": "The functionals r²SCAN+rVV10 and HSE06 agree that this defect stays neutral, with no donor or acceptor level. Further charges may be stable in each. The defect has no settled list of charges in DD-RSH-CAM. Levels that aren't settled in DD-RSH-CAM are left out of this comparison, and may differ more. These results aren't independent: the hybrids start from r²SCAN+rVV10's structures and spins, or from each other's, and try no other charge, and r²SCAN+rVV10 takes HSE06's band edges.", "formation_energy_from_the_elements_in_mid_gap": {"about": "The guest comes from its element at 0 K, and any atom that it replaces returns to its own, so no compound limits their chemical potentials. The Fermi level is in the middle of HSE06's gap, and each method has its own lowest charge there. The elements have r²SCAN's structures and magnetic orders in each method, but for weak moments and moves worth under 0.05 eV, and any change that r²SCAN found in a larger supercell is added in each. Unless it's noted otherwise, the r²SCAN and rev-vdW-DF2 values are VASP's, shifted by our DFT code's difference from it on single points in r²SCAN. The HSE06 value comes from the same code and supercells as its levels, with no dispersion forces. The rev-vdW-DF2 value comes from single points in VASP on r²SCAN's structures and spins, at each charge within 0.5 eV of the lowest in r²SCAN. HSE06's and rev-vdW-DF2's formation energies haven't been checked against measurements.", "r²SCAN+rVV10": {"program": "VASP, shifted towards our DFT code", "charge": 0, "energy_eV": 0.25}, "HSE06": {"program": "our DFT code", "charge": 0, "energy_eV": 0.26, "by_charge_with_fermi_level_at_valence_band_top_eV": {"0": 0.26}}, "rev-vdW-DF2": {"program": "VASP, shifted towards our DFT code", "charge": 0, "energy_eV": 0.2}, "agreement": {"on_the_sign": "they agree", "spread_eV": 0.06, "spread_as_percent_of_the_mean_size": 25}}, "explaining_quantities": {"about": "These are for the first supercell, and the charges that came out stable, except those whose energy is only an estimate. Each functional relaxes from the last one's structure, and stops once it's predicted to gain under 8 meV more (16 in r²SCAN, after its first step), so distances may be a few hundredths of an Å off its own minimum, or still the last one's. One k-point can split bonds that should be equal, by as much as 6% for a soft centre in a narrow gap, and so a splitting of that size doesn't show a real distortion. A guest's move off its site may be false too. Orbitals are Kohn–Sham ones at the supercell's one k-point, which misses the band edges, and count from that functional's own valence-band top with no correction for the cell's charge, so they aren't transition levels. The nearest atoms needn't all be bonded.", "host_band_edges_on_r²SCAN+rVV10's_structure_with_the_mean_potentials_aligned": {"r²SCAN+rVV10": {"valence_band_top_eV": 0.0, "conduction_band_bottom_eV": 1.48}, "HSE06": {"valence_band_top_eV": -0.25, "conduction_band_bottom_eV": 1.75}}, "host_static_permittivity_in_r²SCAN_principal_values": [7.4, 12.0, 14.9], "r²SCAN+rVV10": {"moments_and_shares": "within VASP's atomic spheres", "nearest_atoms_of_the_replaced_atom_Å": {"As": [2.44, 2.46]}, "by_charge": {"0": {"no_atom_moved_in_this_functional": true, "nearest_atoms_Å": {"As": [2.65, 2.67]}, "guest_off_its_site_Å": 0.23, "largest_move_of_a_host_atom_Å": 0.06, "the_cell's_moment_μB": 0, "highest_filled_orbital": {"eV": -0.12, "percent_on_the_guest": 4}, "lowest_empty_orbital": {"eV": 1.59, "percent_on_the_guest": 1}}}}, "HSE06": {"moments_and_shares": "Hirshfeld's and Voronoi's, in our DFT code", "nearest_atoms_of_the_replaced_atom_Å": {"As": [2.43, 2.44]}, "by_charge": {"0": {"nearest_atoms_Å": {"As": [2.62, 2.64]}, "guest_off_its_site_Å": 0.21, "largest_move_of_a_host_atom_Å": 0.08, "the_cell's_moment_μB": 0, "highest_filled_orbital": {"eV": -0.13, "percent_on_the_guest": 5}, "lowest_empty_orbital": {"eV": 2.18, "percent_on_the_guest": 1}}}}, "DD-RSH-CAM": {"moments_and_shares": "Hirshfeld's and Voronoi's, in our DFT code", "nearest_atoms_of_the_replaced_atom_Å": {"As": [2.43, 2.44]}, "by_charge": {"+2": {"is_settled": false, "nearest_atoms_Å": {"Se": [2.59], "As": [2.67]}, "guest_off_its_site_Å": 0.72, "largest_move_of_a_host_atom_Å": 0.66, "the_cell's_moment_μB": 0, "highest_filled_orbital": {"eV": -0.12, "percent_on_the_guest": 2}, "lowest_empty_orbital": {"eV": 1.42, "percent_on_the_guest": 17}}, "+1": {"is_settled": false, "nearest_atoms_Å": {"As": [2.65, 2.67]}, "guest_off_its_site_Å": 0.3, "largest_move_of_a_host_atom_Å": 0.2, "the_cell's_moment_μB": 1, "moment_on_the_guest_μB": 0.1, "highest_filled_orbital": {"eV": -0.13, "percent_on_the_guest": 4}, "lowest_empty_orbital": {"eV": 0.37, "percent_on_the_guest": 9}}, "0": {"is_settled": false, "nearest_atoms_Å": {"As": [2.63, 2.64]}, "guest_off_its_site_Å": 0.22, "largest_move_of_a_host_atom_Å": 0.08, "the_cell's_moment_μB": 0, "highest_filled_orbital": {"eV": -0.13, "percent_on_the_guest": 5}, "lowest_empty_orbital": {"eV": 2.31, "percent_on_the_guest": 1}}, "-2": {"is_settled": false, "nearest_atoms_Å": {"As": [2.63, 2.65]}, "guest_off_its_site_Å": 0.32, "largest_move_of_a_host_atom_Å": 0.57, "the_cell's_moment_μB": 0, "highest_filled_orbital": {"eV": 1.31, "percent_on_the_guest": 0}, "lowest_empty_orbital": {"eV": 2.14, "percent_on_the_guest": 2}}}}}, "structure": {"host": {"relaxed_in": "r²SCAN+rVV10", "relaxed_by": "our DFT code", "cell": {"a": 4.322, "b": 9.996, "c": 12.807, "beta": 109.2}, "sites": [["As", "4e", 0.108, 0.1757, 0.4892], ["As", "4e", 0.3747, 0.1973, 0.7645], ["Se", "4e", 0.1281, 0.6193, 0.5974], ["Se", "4e", 0.3178, 0.0911, 0.3468], ["Se", "4e", 0.4401, 0.702, 0.3782]], "starting_structure": "a measured one from the Crystallography Open Database"}, "defect_in_r²SCAN+rVV10": {"supercell_vectors_Å": [[0.0, 9.996, 0.0], [0.104, 0.0, 12.094], [12.967, 0.0, 0.006]], "the_16_nearest_atoms_from_the_guest_by_charge_Å": {"0": [["As", 1.57, 1.18, -1.77], ["As", 1.56, 1.39, 1.67], ["As", -2.74, 1.21, -1.72], ["Se", -2.09, -0.67, 2.68], ["As", -2.74, 1.4, 1.63], ["Se", 2.24, -0.66, 2.68], ["Se", -2.16, -0.93, -2.7], ["Se", 2.16, -0.94, -2.74], ["Se", 1.92, -3.06, 0.33], ["Se", -2.4, -3.06, 0.31], ["Se", 0.01, 1.97, -3.44], ["Se", 0.05, 2.23, 3.39], ["Se", -0.23, 4.04, -0.37], ["As", 0.36, -3.82, -1.35], ["Se", -4.14, 0.19, 0.01], ["As", -0.54, 0.11, 4.36]]}}}, "notes": {"on all the methods": ["Charges from +2 to −3 were calculated, in a supercell of 60 atoms whose images lie 10.0 Å apart. There, at one mean-value k-point, away from Γ, VASP relaxed 140 defect structures with PBEsol, and then, with r²SCAN+rVV10, the best at each charge that the defect held. A relaxation stops, often at its first step in the second functional, once it is predicted to gain under 4 meV more in the first or 8 meV in the second (16 after its first step), and that gain is counted. One that runs out of steps may have up to 50 meV left. The size correction (after Kumagai and Oba) uses a static permittivity of 7.4 to 14.9 by axis. Of the structures in PBEsol, 52 began from random distortions on the reported site, at charges of +2, +1, 0, −1 and −2, and eleven of these came to no usable end. Where PBEsol left other forms near the best there, the lowest few were relaxed in r²SCAN+rVV10 too. Last, three in PBEsol began from the best structure of a nearby charge. That stage found no clearly lower state that is counted. Since the first supercell's size can decide between close structures, one more of them, at a charge of +2, was relaxed in r²SCAN+rVV10 in a larger one too. No clearly lower state came of that. Each of three sites of Se had its own search through the charges. The numbers here are for the site Se3, on which the defect costs least in r²SCAN+rVV10, to within 0.1 eV, in mid-gap.", "The levels on the other sites are only for information, and are from r²SCAN+rVV10's energies in the first supercell, counted from HSE06's valence-band top. On Se2 it costs 0.08 eV more in mid-gap, and has no level in the gap. On Se1 it costs 0.22 eV more in mid-gap, and has (+2/0) at 0.15 eV.", "An electron that might trap itself beside it wasn't sought.", "Only the nearest neighbours are listed, so longer bonds may be left out.", "An element's sites are numbered in the order in which the structure lists them.", "Every value leaves out spin–orbit coupling, which in r²SCAN+rVV10 hardly changes the host's gap.", "The host was relaxed with its symmetry kept. On a coarser k-mesh that both codes took, VASP's gap with the supercell's PAW files differs from our DFT code's in HSE06 by −0.006 eV (−0.3%), and in DD-RSH-CAM by +0.011 eV (+0.5%).", "DD-RSH-CAM's share of exact exchange comes from the electronic permittivity in r²SCAN, and wasn't made self-consistent. Fitted to the screening in the random-phase approximation on r²SCAN's bands, its inverse range is 1.20 Å⁻¹.", "The search can still miss a lower structure. In 91 settled defects of a random sample, twelve further random starting structures at each charge that they held lowered the least energy at some Fermi level by over 0.1 eV in 11, in r²SCAN's first supercell. The median of those falls was 0.4 eV (17% of the gap), and the largest 1.9 eV. Counting unstable charges too, 27 of 424 states fell by over 0.1 eV. This record's values include no such further random structures.", "To scale any error here, 0.1 eV is 5% of this crystal's gap in HSE06. The tests and other runs of ours that the methods' notes cite mostly used earlier builds of the programs."], "on r²SCAN+rVV10": ["Aligned by the mean electrostatic potential, HSE06's valence-band top lies 0.25 eV below r²SCAN+rVV10's, and its conduction-band bottom 0.26 eV above r²SCAN+rVV10's, whose gap is 1.48 eV with the supercell's settings. Unless it is said below, a deep level stays put while those edges move, so its depth changes by that edge's shift.", "With r²SCAN+rVV10, VASP also relaxed the states that are stable or nearly so in a larger supercell, of 120 atoms whose images lie 15.7 Å apart, and corrected them likewise. That changed their energies by +0.05 eV at +2, −0.06 eV at +1, +0.01 eV at 0, +0.04 eV at −1 and +0.19 eV at −2. In that cell they and the perfect crystal were last relaxed with four k-points in place of one, which by itself changed their energies by up to 0.04 eV, except that a state with a trapped or a widely spread carrier kept one, and takes that change from a state without it. The results include those changes, while the structures are the first cell's. Any other charge takes the change of the nearest one that was repeated. Counting from the valence-band top, the first cell alone gave no level in the gap.", "The defect is neutral at every Fermi level, with no level in the gap. No positive state was found to be stable in the gap (though the crossing (+2/0) lies only 0.04 eV inside the valence band). No negative state was found to be stable in the gap (though the crossing (0/−1) lies only 0.15 eV inside the conduction band).", "At a charge of 0, it has 2 As at 2.65 to 2.67 Å, where Se had 2 As at 2.45 Å.", "At a charge of +2 it or the atoms near it can rearrange, but the best such structure that was found misses being stable by 0.07 eV where it comes nearest: it has 1 Se at 2.66 Å and 2 As at 2.68 to 3.23 Å, where Se had 2 As at 2.45 Å, and lies 0.7 Å off the site.", "These numbers aren't settled, and are only for information. With the Fermi level at the valence-band top, the formation energy came out at 6.77 eV at a charge of −3.", "At a charge of +1, −1 and −2, where it isn't stable, the last carriers may be the band's own, which only so small a cell holds near the defect.", "The search was cut short on the side of more negative charges, so one that isn't counted may be stable near the conduction band.", "The chemical potentials rest on energies at 0 K in r²SCAN+rVV10, by our DFT code, of the elements, the host and any competing phases, each relaxed within its symmetry and searched for lower magnetic states in small cells. Those phases were picked from lists of known and predicted crystals by earlier calculations and learned potentials' estimates, so one may have been missed. Unmeasured cells that seem to be only the host with a little of the guest weren't counted.", "The formation energy depends only on the difference between the two chemical potentials, and other pairs may give the same."], "on HSE06": ["Our DFT code then relaxed the perfect cell and six of the defect's structures in HSE06, on the same lattice but without dispersion forces. The perfect cell's atoms moved by up to 0.03 Å, which gained 0.11 eV, and the defect's structures were given the same moves beforehand. The valence-band top and the gap of 2.04 eV are HSE06's by our DFT code for the crystal's own cell, whose atoms were relaxed likewise, but on a k-mesh and with its symmetry kept. That widened the gap by 0.04 eV.", "At each structure's end our DFT code searched for a lower electronic state, with the net spin free. The atoms were held in that search, so it can miss a state that is lower only once they have moved. For the states that count it found none more than 0.03 eV lower.", "With r²SCAN+rVV10, VASP also relaxed the states that are stable or nearly so in a larger supercell, of 120 atoms whose images lie 15.7 Å apart, and corrected them likewise. That changed their energies by +0.05 eV at +2, −0.06 eV at +1, +0.01 eV at 0, +0.04 eV at −1 and +0.19 eV at −2. In that cell they and the perfect crystal were last relaxed with four k-points in place of one, which by itself changed their energies by up to 0.04 eV, except that a state with a trapped or a widely spread carrier kept one, and takes that change from a state without it. HSE06 wasn't run in that cell, and its energies at those charges are given the same changes. Any other charge takes the change of the nearest one that was repeated.", "The defect is neutral at every Fermi level, with no level found in the gap. No positive state was found to be stable in the gap (though +2 misses by only 0.01 eV). No negative state was found to be stable in the gap (though the crossing (0/−1) lies only 0.08 eV inside the conduction band).", "Counting from the valence-band top, the study from r²SCAN+rVV10's energies, in HSE06's gap of 2.00 eV on r²SCAN's structure, has no level in the gap.", "At a charge of 0, it has 2 As at 2.63 Å, where Se had 2 As at 2.43 Å.", "At a charge of +2 it can rearrange, but the best such structure that was found misses being stable by 0.01 eV where it comes nearest: it has 1 Se at 2.58 Å and 1 As at 2.67 Å, where Se had 2 As at 2.43 Å (of which 1 As is now 3.29 Å away), and lies 0.7 Å off the site.", "The defect's own relaxation in HSE06 gained 0.06 eV at +2, 0.01 eV at +1, 0.00 eV at 0, 0.01 eV at −1, 0.03 eV at −2 and 0.02 eV at −3.", "The search was cut short on the side of more negative charges, so one that isn't counted may be stable near the conduction band."], "on DD-RSH-CAM": ["Our DFT code then relaxed the perfect cell and six of the defect's structures in DD-RSH-CAM, on the same lattice but without dispersion forces. The perfect cell's atoms moved by up to 0.03 Å, which gained 0.12 eV, and the defect's structures were given the same moves beforehand. The valence-band top and the gap of 2.16 eV are DD-RSH-CAM's by our DFT code for the crystal's own cell, whose atoms were relaxed likewise, but on a k-mesh and with its symmetry kept. That widened the gap by 0.04 eV. DD-RSH-CAM's share of exact exchange falls from 100% at short range to 11% at long range, which is the inverse of the crystal's electronic permittivity, and is half way between at 0.4 Å.", "A carrier is widely spread in the hybrid. In so small a cell such a hole's exchange with itself and the size correction tend to make its level too deep, and it may really be shallow. Such an electron's level is less sure. The levels beside a charge of −2 aren't settled. The levels beside a charge of +1 aren't settled.", "A charge of +1, +2 or −2 isn't counted, since its last carriers are probably the band's own, which only so small a cell holds near the defect.", "At each structure's end our DFT code searched for a lower electronic state, with the net spin free. The atoms were held in that search, so it can miss a state that is lower only once they have moved. For the states that count it found none more than 0.03 eV lower.", "With r²SCAN+rVV10, VASP also relaxed the states that are stable or nearly so in a larger supercell, of 120 atoms whose images lie 15.7 Å apart, and corrected them likewise. That changed their energies by +0.05 eV at +2, −0.06 eV at +1, +0.01 eV at 0, +0.04 eV at −1 and +0.19 eV at −2. In that cell they and the perfect crystal were last relaxed with four k-points in place of one, which by itself changed their energies by up to 0.04 eV, except that a state with a trapped or a widely spread carrier kept one, and takes that change from a state without it. DD-RSH-CAM wasn't run in that cell, and its energies at those charges are given the same changes. Any other charge takes the change of the nearest one that was repeated.", "As the Fermi level rises through the gap, the defect's charge seems to go from +2 to +1, then 0, then −2. (+2/+1) isn't settled, and came out 0.05 eV above the valence-band top and 2.11 eV below the conduction-band bottom. (+1/0) isn't settled, and came out 0.08 eV above the valence-band top and 2.08 eV below the conduction-band bottom. (0/−2) isn't settled, and came out 2.15 eV above the valence-band top and 0.00 eV below the conduction-band bottom. It takes more than one electron at once, but there the charge −1 lies 0.01 eV higher, so near that a negative U isn't shown.", "Counting from the valence-band top, the study from r²SCAN+rVV10's energies, in HSE06's gap of 2.0 eV, has no level in the gap.", "At a charge of 0, it has 2 As at 2.64 Å, where Se had 2 As at 2.43 Å. At a charge of +1, with one unpaired electron and 47% of the atoms' spin on three Se, one Te and one As, it has 2 As at 2.66 Å, where Se had 2 As at 2.43 Å, and lies 0.3 Å off the site. At a charge of +2, it has 1 Se at 2.59 Å and 1 As at 2.67 Å, where Se had 2 As at 2.43 Å (of which 1 As is now 3.29 Å away), and lies 0.7 Å off the site. At a charge of −2, it has 2 As at 2.64 Å, where Se had 2 As at 2.43 Å, and lies 0.3 Å off the site.", "The defect's own relaxation in DD-RSH-CAM gained 0.05 eV at +2, 0.01 eV at +1, 0.00 eV at 0, 0.01 eV at −1, 0.02 eV at −2 and 0.02 eV at −3. At a charge of +1 and −2 a carrier has a wide orbital, which in so small a cell gains up to 0.18 eV too much by exchange with itself, so it may be bound that much less.", "That near the valence-band top, and at so high a charge, (+2/+1) may not lie in the gap at all, given the error of the correction for the cell's size. That near the conduction-band bottom, and at so high a charge, (0/−2) may not lie in the gap at all, given the error of the correction for the cell's size. The search stops at a charge of −3, though the defect may have room for more electrons. So a level may be missing where the Fermi level is high. Runs beyond it were made, but some didn't settle or moved atoms too far out for this cell."]}, "run_times": ["HSE06 single point, with a search for lower states, in our DFT code (60 atoms): 222 s on 8 vCPUs (AMD EPYC).", "HSE06 relaxation, with a search for lower states, in our DFT code (60 atoms): 16 s on one H200.", "HSE06 band edges of the host in our DFT code (20 atoms): 18 s on 16 vCPUs (AMD EPYC).", "HSE06 relaxation of the host's own cell in our DFT code (20 atoms): 133 s on 8 vCPUs (Intel Xeon).", "HSE06 band edges of the host in our DFT code (20 atoms): 52 s on 8 vCPUs (AMD EPYC).", "HSE06 relaxation, with a search for lower states, in our DFT code, 6 runs (60 atoms): 345 to 1,402 s each on 8 vCPUs (AMD EPYC, Intel Xeon).", "DD-RSH-CAM single point, with a search for lower states, in our DFT code (60 atoms): 384 s on 8 vCPUs (AMD EPYC).", "DD-RSH-CAM relaxation, with a search for lower states, in our DFT code, 7 runs (60 atoms): 313 to 1,799 s each on 8 vCPUs (AMD EPYC, Intel Xeon).", "DD-RSH-CAM band edges of the host in our DFT code (20 atoms): 24 s on 16 vCPUs (AMD EPYC).", "DD-RSH-CAM relaxation of the host's own cell in our DFT code (20 atoms): 84 s on 8 vCPUs (AMD EPYC).", "DD-RSH-CAM band edges of the host in our DFT code (20 atoms): 127 s on 8 vCPUs (Intel Xeon).", "HSE06 single point of a reference in our DFT code, 2 runs (3 atoms): 17 to 22 s each on 8 vCPUs (AMD EPYC).", "r²SCAN+rVV10 single point, with a search for lower states, in our DFT code, 2 runs (60 atoms): 66 to 83 s each on 8 vCPUs (AMD EPYC).", "r²SCAN+rVV10 single point of a reference in our DFT code, 2 runs (3 atoms): 3 to 18 s each on 8 vCPUs (AMD EPYC, Intel Xeon)."]}